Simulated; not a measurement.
{"formula": "Nb2PdPt6", "space_group": "C2/m", "property": "optical response and colour of a metal", "method": {"name": "r²SCAN", "program": "dft", "known_error": "In our tests on 21 metals, its reflectance near 633 nm missed the measured one by 4 percentage points in the median, but by 19 to 28 in copper, TiN and AuAl₂, and in an earlier test by 38 in VN."}, "notes": ["The spectrum is that of independent particles, without local fields or spin–orbit coupling. The free electrons' damping isn't calculated, but taken as 0.1 eV. The transitions between bands are smeared by 0.1 eV, and their lifetimes, which would smooth peaks and dips, are left out.", "A reflectance is a flat surface's at normal incidence, and the colour is that of its mirror reflection in daylight. They and ε are means over polarisations. The film is free-standing and has that mean ε, and the sunlight is AM1.5G. The sphere is far smaller than the wavelength, and a value for a range is a mean over photon energy. The dip is the lowest clear local minimum from 390 to 750 nm, and its place is only rough.", "The lowest plasmon is taken as the first energy at which ε₁ rises through zero with an ε₂ under 2, or under 5 if that zero is sharp."], "structure": {"cell": {"a": 12.003, "b": 3.904, "c": 6.325, "beta": 108.53}, "sites": [["Nb", "4i", 0.4396, 0, 0.6734], ["Pd", "2a", 0, 0, 0], ["Pt", "4i", 0.1023, 0, 0.6638], ["Pt", "4i", 0.22, 0, 0.3366], ["Pt", "4i", 0.3354, 0, 0.9953]], "relaxed_in": "r²SCAN", "starting_structure": "a calculated one from the Alexandria database"}, "values": {"unscreened_plasma_energy_of_free_electrons_eV": 3.22, "least_unscreened_plasma_energy_over_polarisations_eV": 3.0, "polarisation_of_plasmon_and_onset": "in the direction in which the crystal conducts best", "lowest_plasmon_eV": null, "interband_onset_eV": null, "reflectance_percent": {"450 nm": 61, "550 nm": 58, "633 nm": 61, "650 nm": 61}, "permittivity_at_633_nm": {"ε1": 1.1, "ε2": 31}, "dip_in_reflectance": {"wavelength_nm": 550, "reflectance_percent": 58}, "interband_ε2": {"0.5 eV": 71, "0.75 eV": 63, "1 eV": 55, "1.25 eV": 49, "1.5 eV": 42, "2 eV": 30, "3 eV": 27, "5 eV": 8.7}, "colour_CIELAB": {"L*": 81, "a*": 2, "b*": -2, "C*": 2}, "sunlight_absorbed_by_an_opaque_piece_percent": 37, "daylight_through_a_10_nm_film_percent": 14, "width_of_hyperbolic_range_eV": 0.0, "absorption_of_a_small_sphere_in_water_um2_per_um3": {"400 to 700 nm": 8.6, "700 to 1350 nm": 3.0}, "mean_interband_ε2_from_800_to_2500_nm": 56}, "ground_state": {"method": "r²SCAN", "program": "dft", "energy_above_hull_meV_per_atom": 68, "magnetic_order": "none"}, "notes_on_the_results": {"notes": ["The free electrons' plasma energy is 3.22 eV (3.4 along b, 3.3 at 29° from a and 3.0 at 47° from c). The plasmon is given for light polarised in the direction in which the crystal conducts best. That polarisation's ε₁ first rises through zero at 0.46 eV, but with an ε₂ of 70 that is too damped to count as a plasmon. That polarisation has no plasmon up to 24 eV.", "For light polarised in the direction in which the crystal conducts best, the ε₂ of the transitions between bands is already over 1 at 0.3 eV, the lowest energy that is looked at, so no onset is given.", "At 633 nm, by axis, ε is −5.2 + 32i at 23° from c, −0.67 + 33i along b and 9.1 + 30i at 41° from a. Depending on the polarisation, the reflectance runs from 56 to 64%, a contrast of 7 points by the unrounded values.", "The absorption of a small sphere of it in water has no strong, clear peak between 0.5 and 5 eV, but rises to 57 μm² per μm³ by 5 eV. The sphere's plasmon needs ε₁ near −3.5 and a small ε₂.", "From 1.07 eV to 2.82 eV, ε₁ is negative for one polarisation and positive for another, and that is the widest of several such stretches. But to count as hyperbolic it has to be larger in size than ε₂ in both, and no such range is 0.05 eV wide. Within that stretch it comes nearest at 1.96 eV, where ε is −5.2 + 32i at 23° from c and 9.1 + 30i at 41° from a."]}, "run_times": {"this_property": ["r²SCAN single point with independent-particle optics (9 atoms, 432 k-points, 165 bands, k·p interpolation between the k-points): 4.0 min on 4 vCPUs (AMD EPYC)."]}}